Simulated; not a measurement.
{"formula": "K3V5O14", "space_group": "P31m", "property": "band gap under pressure", "method": {"name": "r²SCAN, from cells of slightly less and more volume with the shape and atoms relaxed, at 0 K", "program": "dft", "known_error": "In our tests of r²SCAN on nine mostly stiff crystals without moments, the gap's dE/d ln V was on average 1.0 eV from the measured one and its dE/dP 7 meV per GPa, though a soft crystal's error per GPa can be many times that."}, "notes": ["The remaining notes are on the crystal's structure and ground state.", "In our tests on thirteen oxides of pentavalent V, the gap in r²SCAN was from 13% narrower than the measured one to 30% wider, and more often wider."], "caution": "Some of these results are doubtful; see the notes after them.", "values": {"gap_slope_with_pressure_meV_per_GPa": 11.4, "gap_slope_with_log_volume_eV": -0.31, "least_direct_gap_slope_with_log_volume_eV": -0.25, "hydrostatic_bulk_modulus_GPa": 26.7}, "structure": {"cell": {"a": 8.645, "c": 5.063}, "sites": [["K", "3c", 0.3909, 0, 0], ["V", "2b", "1/3", "2/3", 0.4677], ["V", "3c", 0.7712, 0, 0.4791], ["O", "2b", "1/3", "2/3", 0.7893], ["O", "3c", 0.1685, 0, 0.4097], ["O", "3c", 0.7512, 0, 0.7929], ["O", "6d", 0.1684, 0.7071, 0.3498]], "relaxed_in": "r²SCAN", "starting_structure": "a measured one from the Crystallography Open Database"}, "ground_state": {"method": "r²SCAN", "program": "dft", "energy_above_hull_meV_per_atom": 0, "band_gap_eV": 2.44, "magnetic_order": "none"}, "notes_on_the_results": {"notes": ["With 2% less and more volume (steps of 0.02 in ln V), and the shape and atoms relaxed, the pressure changes by +0.56 and −0.51 GPa, which is a bulk modulus of 26.7 GPa. Each 1% of volume changes a by 0.02% and c by 0.95%.", "The r²SCAN gap changes by +6 meV when squeezed and by −6 meV when stretched, so dE/d ln V is −0.31 eV and dE/dP is 11.4 meV per GPa.", "The least direct gap changes by +5 meV when squeezed and by −5 meV when stretched, so its dE/d ln V is −0.25 eV and its dE/dP is 9.4 meV per GPa.", "A slope of under 1 eV in the volume is within the method's error, so even its sign is unsure."]}, "run_times": {"this_property": ["r²SCAN relaxation in a fixed cell, 5 runs (22 atoms, 200 k-points): from 21 s (1 step) to 50 s (6 steps) on 16 vCPUs (AMD EPYC), summing to 2.9 min.", "r²SCAN single point with band energies, 3 runs (22 atoms, 45 k-points, bands at 35 k-points): 11 to 13 s each on 16 vCPUs (AMD EPYC), summing to 37 s.", "Together these used 56 vCPU-minutes."]}}